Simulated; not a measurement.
{"formula": "CoAs3", "space_group": "Im-3", "property": "relaxed structure and ground state", "method": {"name": "PBE+D3", "program": "dft", "in_general": "The crystal is relaxed with density functional theory in a plane-wave PAW code, using PBE+D3, with spin. That is PBE, a GGA functional, with the D3(BJ) correction for dispersion forces. DFT starts from a learned potential's guess (PET-MAD or PET-OMat) where that lies near the starting structure, and from the starting structure too where the guess goes far. A few collinear magnetic orders are tried wherever a moment survives, and the relaxation keeps the starting symmetry unless such an order lowers it. All this is at 0 K, for perfectly ordered crystals, without zero-point energy, spin–orbit coupling or a Hubbard U."}, "structure": {"cell": {"a": 8.169}, "sites": [["Co", "8c", 0.25, 0.25, 0.25], ["As", "24g", 0, 0.1517, 0.3412]], "relaxed_in": "PBE+D3", "starting_structure": "a measured one from the Crystallography Open Database", "before_relaxation": {"space_group": "Im-3", "cell": {"a": 8.195}, "sites": [["Co", "8c", 0.25, 0.25, 0.25], ["As", "24g", 0, 0.1503, 0.3431]]}}, "values": {"volume_Å3_per_atom": 17.04, "density_g_per_cm3": 6.91, "formation_energy_eV_per_atom": -0.331, "band_gap_eV": 0.0, "magnetic_order": "none"}, "measured": ["Measured at an unlisted temperature: a = 8.195 Å (Mandel and Donohue, Acta Crystallographica B 27, 2288, 1971; COD 2106188). The relaxed volume is 0.9% smaller. In the measured cell, the relaxed fractional coordinates put every atom within 0.02 Å of its measured place."], "notes_on_the_results": {"notes": ["Relaxed CoAs₃: space group Im-3, 16 atoms in the primitive cell, 17.04 Å³ per atom, 6.91 g/cm³", "Neighbours: Co has 6 As at 2.32 Å [CoAs₆ octahedron, angles 85 to 95°]. As has 2 Co at 2.32 Å and 2 As at 2.48 and 2.60 Å.", "Formation energy: −0.331 eV per atom, from ferromagnetic hcp Co (space group P6_3/mmc) and grey As (space group R-3m).", "Magnetism: no moments. No lower state came from starting with parallel spins.", "Band gap (PBE+D3): none, or under 0.05 eV, as the valence and conduction bands touch or nearly do. The density of states at the Fermi level, averaged over about 0.1 eV, is under 0.02 per eV per atom."]}, "run_times": {"this_calculation": ["PBE+D3 single point, 5 runs (16 atoms): from 10 s (5×5×5 k-mesh, light settings) to 62 s (5×5×5 k-mesh, spin-polarised, light settings) on 4 vCPUs (Intel Xeon), summing to 2.5 min.", "PBE+D3 relaxation (16 atoms, 6×6×6 k-mesh, 4 steps): 52 s on 16 vCPUs (Intel Xeon).", "PBE+D3 single point with band energies, 2 runs (16 atoms, 6×6×6 k-mesh): 23 s (bands at 2 k-points) and 98 s (bands at 57 k-points) on 4 vCPUs (Intel Xeon).", "PBE+D3 single point with band energies (16 atoms, 6×6×6 k-mesh, bands at 165 k-points): 13 s on 16 vCPUs (AMD EPYC).", "s-dftd3, D3 dispersion energies at several volumes (16 atoms): 1 s on 4 vCPUs (AMD EPYC).", "Together these used 35 vCPU-minutes."]}}